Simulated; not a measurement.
{"formula": "PbSn3S4", "space_group": "Pm", "property": "Mössbauer parameters", "of": {"nucleus": "119Sn"}, "method": {"name": "r²SCAN+rVV10", "program": "dft", "known_error": "In our tests its isomer shifts missed 27 measured ones by 0.12 mm/s on average, and its splittings were typically a quarter off, and too large for tin(II)."}, "notes": ["The parameters are for atoms at rest. Velocities are for the γ ray of 23.87 keV. The splitting has the sign of eQVzz, for the excited level's tabulated quadrupole moment Q of −132 mb (Stone, IAEA, INDC(NDS)-0833, 2021). A site's number counts its element's sites in the structure's order.", "The isomer shift is against CaSnO₃ or SnO₂, from the density at the nucleus by a straight line that is fitted to the measured shifts of 27 sites. How well it ranks similar crystals hasn't been tested.", "Spin–orbit coupling is left out, which can move the gradients at and beside Pb and Sn. In our tests it moved some heavy elements' by next to nothing, and Bi's in Bi₂Se₃ by over half.", "The remaining notes are on the crystal's structure and ground state.", "The ground state's two gaps alone don't show whether spin–orbit coupling has inverted the bands.", "Without spin–orbit coupling, the gap in r²SCAN+rVV10 of a compound of Pb, Bi or Po can be far wider than the real one, as it is in PbTe and Bi₂Te₃.", "With spin–orbit coupling a gap in r²SCAN+rVV10 is usually too narrow, unless the bands are inverted, so it needn't be nearer the real one than the gap without."], "values": {"sites": {"Sn1": {"isomer_shift_mm_per_s": 3.49, "quadrupole_splitting_mm_per_s": 1.1, "Vzz_1e21_V_per_m2": -13.1, "asymmetry": 0.19, "Vzz_axis": "at 20° to its shortest bond (to S)"}, "Sn2": {"isomer_shift_mm_per_s": 3.17, "quadrupole_splitting_mm_per_s": 1.44, "Vzz_1e21_V_per_m2": -17.3, "asymmetry": 0.17, "Vzz_axis": "along a"}, "Sn3": {"isomer_shift_mm_per_s": 3.34, "quadrupole_splitting_mm_per_s": 1.25, "Vzz_1e21_V_per_m2": -14.9, "asymmetry": 0.2, "Vzz_axis": "along a"}}, "mean_isomer_shift_mm_per_s": 3.33}, "structure": {"cell": {"a": 6.223, "b": 4.066, "c": 8.326, "beta": 111.25}, "sites": [["Pb", "1a", 0, 0, 0], ["Sn", "1a", 0.4807, 0, 0.5035], ["Sn", "1b", 0.4383, 0.5, 0.9548], ["Sn", "1b", 0.922, 0.5, 0.4535], ["S", "1a", 0.1705, 0, 0.6488], ["S", "1a", 0.6711, 0, 0.1512], ["S", "1b", 0.2183, 0.5, 0.3004], ["S", "1b", 0.7113, 0.5, 0.7886]], "relaxed_in": "r²SCAN+rVV10", "starting_structure": "a calculated one from the Alexandria database"}, "ground_state": {"method": "r²SCAN+rVV10", "program": "dft", "energy_above_hull_meV_per_atom": 17, "magnetic_order": "none"}, "notes_on_the_results": {"notes": ["By Löwdin's projections, Sn1's valence shell holds 1.81 s and 1.71 p electrons, of which the p orbital along the axis of Vzz holds 0.65 electrons, and the two across it 0.53 each on average; Sn2's valence shell holds 1.73 s and 1.82 p electrons, of which the p orbital along the axis of Vzz holds 0.72 electrons, and the two across it 0.55 each on average; Sn3's valence shell holds 1.78 s and 1.76 p electrons, of which the p orbital along the axis of Vzz holds 0.68 electrons, and the two across it 0.54 each on average. These counts move charge from anions to cations, so they compare only between sites with like neighbours, and to about 0.03 electron. In our tests an imbalance of under 0.2 electron followed the gradient poorly. In a few test crystals an s electron was worth about +3.6 mm/s of shift, and a p electron −0.4."]}, "run_times": {"this_property": ["r²SCAN+rVV10 single point with electric field gradients (8 atoms, 200 k-points): 20 s on 4 vCPUs (AMD EPYC).", "r²SCAN+rVV10 single point (8 atoms, 200 k-points): 55 s on 4 vCPUs (Intel Xeon).", "Together these used 5.0 vCPU-minutes."]}}